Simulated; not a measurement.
{"formula": "ThCo2As2", "space_group": "P4/nmm", "property": "magnetic ground state among collinear orders", "method": {"name": "r²SCAN", "program": "dft", "known_error": "On metals of V to Ni other than oxides and halides in our tests, it told rightly whether a magnet has a net moment or is an antiferromagnet in 82 of 96, made strong magnets' net moments 14% too large on average, and gave moments to 13 of 22 that have no magnetic order. Its competing phases and elements may have used one too. Put on one zero, their energies agreed within 0.13 meV per atom in nine of ten, but about one magnetic run in fifty ended in another state."}, "notes": ["The moments are spins alone, and a site's is that within a sphere whose radius is about 0.4 of its atom's shortest bond.", "A label such as Co1 counts that element's sites, in the structure's order.", "The values with spin–orbit coupling rest on a further run, with no atom moved and the spins started along c. All the others leave it out.", "r²SCAN puts the magnetic metals Cr, Fe and Co too low in energy beside many of their compounds, so one that has been made can seem unstable, most of all where that element is among its competing phases.", "r²SCAN can give a metal moments that are too large, or that the real one lacks, and can choose the wrong order."], "caution": "Some of these results are doubtful; see the notes after them.", "structure": {"origin_choice": 2, "cell": {"a": 4.19, "c": 9.242}, "sites": [["Th", "2c", 0.25, 0.25, 0.2444], ["Co", "2a", 0.75, 0.25, 0], ["Co", "2c", 0.25, 0.25, 0.6113], ["As", "2b", 0.75, 0.25, 0.5], ["As", "2c", 0.25, 0.25, 0.8683]], "relaxed_in": "r²SCAN", "starting_structure": "a calculated one from the Materials Project"}, "values": {"magnetic_order": "antiferromagnetic", "kind_of_order_is_decided_in_this_method": false, "net_moment_μB_per_formula_unit": 0.0, "site_moments_μB": {"Th": [0.09, -0.09], "Co1": [1.02, -1.02], "Co2": [0.08, -0.08]}, "with_spin_orbit": {"sizes_of_spin_moments_μB": {"Co": {"from": 0.1, "to": 1.01}}}, "without_it_on_the_same_k_points": {"sizes_of_spin_moments_μB": {"Co": {"from": 0.1, "to": 1.01}}}, "list_of_orders": [{"order": "the ground state's order (spins opposed in none of the Co1–Co1 pairs at 2.96 Å, none at 4.19 Å and all at 9.24 Å)", "energy_meV_per_magnetic_atom": 0.0}, {"order": "parallel spins", "energy_meV_per_magnetic_atom": 0}, {"order": "spins opposed in 1/4 of the Co1–Co1 pairs at 2.96 Å, half at 4.19 Å and none at 9.24 Å", "energy_meV_per_magnetic_atom": 39}, {"order": "spins opposed in half of the Co1–Co1 pairs at 2.96 Å, half at 4.19 Å and none at 9.24 Å", "energy_meV_per_magnetic_atom": 84}, {"order": "spins opposed in all of the Co1–Co1 pairs at 2.96 Å, none at 4.19 Å and none at 9.24 Å (0.8 μB on Co)", "energy_meV_per_magnetic_atom": 181}]}, "ground_state": {"method": "r²SCAN", "program": "dft", "energy_above_hull_meV_per_atom": 9}, "notes_on_the_results": {"notes": ["By their coarse meshes of k-points, the list's energies can be several meV off.", "Learned potentials relaxed some other structures of this formula and put them higher, and DFT didn't calculate them, so one may still be lower.", "The magnetic order is undecided, since the lowest states are too close to rank with confidence. One of them has a net moment of 0.7 μB per formula unit, and the values are for another. Spins are parallel out to 8.89 Å, and opposed in all of the Co1–Co1 pairs at 9.24 Å and in none at 9.37 Å. The spins form alternating (001) layers, 9.2 Å apart.", "This is the lowest state found from ten collinear starts. The list's distances and energies, per magnetic atom, are from rougher runs with fewer k-points, on the structure relaxed from parallel spins. With the full k-points, and relaxed only where that promised a gain, this state lies 1.5 meV per magnetic atom below parallel spins. Relaxing this order promised next to no gain, so its structure is the one to which the parallel start relaxed. The list leaves out further states, from +84 up. The atoms that count as magnetic here are half of the Co."]}}